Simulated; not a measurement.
{"formula": "Gd2Hf2O5S2", "space_group": "I4/mmm", "property": "phonon spectrum", "method": {"name": "harmonic phonons by finite displacements in r²SCAN", "program": "The DFT code for the forces and phonopy 4.13 for the interpolation, with our own scripts for the force constants and sums", "known_error": "In our tests of r²SCAN on magnetic insulators, mostly with a U, the highest optical frequency at Γ, without any longitudinal shift, was typically 1% from the measured one and at worst 35% (17 crystals), and the entropy, which lacks the spins' part, up to 22% too low (4)."}, "notes": ["The force constants are from frozen waves at 6 distinct wavevectors, on a superlattice that is at least 7 Å across.", "Its magnetic state has less symmetry than its space group, as has any distortion that comes with it, which can split modes, and where it makes two kinds of one named point, the softer is listed.", "The LO–TO splitting is from Born charges and ε∞ found by perturbation theory with PBEsol, on the crystal as relaxed in PBEsol, so the longitudinal modes and the highest frequency are less sure than the rest.", "The optical frequencies at Γ are without the shift of the longitudinal modes.", "The sums over the modes are given whether or not the crystal survives to each temperature, and leave out anharmonicity, thermal expansion and the spins' part.", "An instability between the calculated wavevectors could be missed, as could a weak one to a uniform strain.", "The Debye temperature is that of a Debye spectrum with the same mean frequency, and can lie far from the usual one, which rests on the sound waves.", "Wavevectors q are in the reciprocal axes of the conventional cell.", "The values leave out spin–orbit coupling.", "The remaining notes are on the crystal's structure and ground state.", "The gap in r²SCAN is typically 20 to 30% too narrow, by our tests.", "r²SCAN can choose the wrong magnetic order, or give one to a crystal that really has none."], "caution": "Some of these results are doubtful; see the notes after them.", "values": {"has_imaginary_modes": false, "highest_frequency_cm-1": 958, "optical_frequencies_at_gamma_cm-1": [49, 49, 105, 105, 112, 112, 123, 135, 188, 188, 192, 192, 219, 232, 232, 243, 260, 260, 262, 262, 290, 311, 315, 430, 501, 595, 595, 595, 595, 864], "highest_longitudinal_frequency_at_gamma_cm-1": 955, "frequencies_at_zone_boundary_cm-1": {"q = (0, 0, 1)": [25, 25, 40, 40, 64, 84, 107, 107, 110, 110, 149, 188, 188, 192, 192, 220, 232, 232, 259, 259, 262, 262, 290, 311, 311, 315, 490, 500, 595, 595, 595, 595, 958], "q = (1/2, 0, 1/2)": [81, 88, 92, 93, 100, 100, 105, 137, 153, 163, 188, 190, 203, 210, 215, 216, 216, 242, 256, 257, 327, 327, 341, 360, 370, 377, 381, 388, 579, 579, 675, 758, 854], "q = (1/2, 1/2, 0)": [81, 81, 98, 100, 108, 111, 111, 111, 113, 134, 143, 188, 200, 214, 221, 226, 244, 244, 259, 262, 263, 267, 328, 329, 340, 341, 460, 462, 592, 594, 702, 812, 868]}, "dispersion_cm-1": {"(ζ, 0, 0)": {"ζ = 0": [0, 0, 0, 49, 49, 105, 106, 112, 112, 123, 135, 188, 189, 192, 212, 219, 232, 232, 243, 260, 260, 262, 290, 311, 315, 361, 430, 501, 595, 595, 595, 675, 864], "ζ = 1/2*": [81, 87, 91, 94, 100, 101, 105, 137, 153, 163, 187, 190, 206, 208, 215, 216, 216, 242, 254, 259, 327, 327, 341, 360, 370, 378, 380, 388, 579, 580, 675, 758, 854], "ζ = 1": [25, 25, 40, 40, 64, 84, 107, 107, 110, 110, 149, 188, 188, 192, 192, 220, 232, 232, 259, 259, 262, 262, 290, 311, 311, 315, 490, 500, 595, 595, 595, 595, 958]}, "(ζ, ζ, 0)": {"ζ = 0": [0, 0, 0, 49, 49, 105, 106, 112, 112, 123, 135, 188, 189, 192, 212, 219, 232, 232, 243, 260, 260, 262, 290, 311, 315, 361, 430, 501, 595, 595, 595, 675, 864], "ζ = 1/4*": [57, 85, 90, 97, 100, 129, 133, 136, 151, 164, 180, 192, 198, 204, 215, 216, 228, 234, 235, 238, 242, 285, 321, 328, 379, 407, 410, 417, 591, 594, 661, 748, 853], "ζ = 1/2": [81, 81, 98, 100, 108, 111, 111, 111, 113, 134, 143, 188, 200, 214, 221, 226, 244, 244, 259, 262, 263, 267, 328, 329, 340, 341, 460, 462, 592, 594, 702, 812, 868]}, "(0, 0, ζ)": {"ζ = 0": [0, 0, 0, 49, 49, 105, 105, 112, 112, 123, 136, 188, 188, 192, 193, 219, 232, 232, 260, 260, 262, 262, 290, 306, 311, 315, 483, 501, 595, 595, 595, 595, 955], "ζ = 1/2*": [16, 16, 38, 45, 45, 105, 106, 106, 111, 111, 145, 188, 188, 192, 192, 220, 232, 232, 259, 259, 262, 262, 290, 309, 311, 315, 487, 501, 595, 595, 595, 595, 956], "ζ = 1": [25, 25, 40, 40, 64, 84, 107, 107, 110, 110, 149, 188, 188, 192, 192, 220, 232, 232, 259, 259, 262, 262, 290, 311, 311, 315, 490, 500, 595, 595, 595, 595, 958]}}, "density_of_states": {"bin_width_cm-1": 50, "percent_of_modes": [1, 11, 17, 10, 18, 9, 8, 6, 4, 1, 0, 6, 1, 2, 1, 1, 0, 3, 0, 0]}, "mean_frequency_cm-1": 288, "mean_frequency_by_element_cm-1": {"Gd": 118, "Hf": 175, "O": 421, "S": 237}, "debye_temperature_of_the_mean_frequency_K": 552, "widest_gap_cm-1": 78, "branch_groups": [{"branches": 28, "range_cm-1": [0, 501], "kinetic_energy_percent": {"O": 36, "Gd": 21, "S": 21, "Hf": 21}}, {"branches": 4, "range_cm-1": [579, 812], "kinetic_energy_percent": {"O": 97}}, {"branches": 1, "range_cm-1": [852, 958], "kinetic_energy_percent": {"O": 98}}], "zero_point_energy_meV_per_atom": 53.5, "vibrational_free_energy_meV_per_atom": {"50 K": 53, "100 K": 51, "200 K": 38, "298 K": 16, "600 K": -88, "1000 K": -284}, "vibrational_entropy_J_per_K_mol_atoms": {"50 K": 2.0, "100 K": 7.2, "200 K": 17.2, "298 K": 24.9, "600 K": 40.5, "1000 K": 52.8}, "isochoric_heat_capacity_J_per_K_mol_atoms": {"50 K": 4.4, "100 K": 10.9, "200 K": 17.7, "298 K": 20.7, "600 K": 23.6, "1000 K": 24.4}, "isochoric_specific_heat_at_298_K_J_per_g_K": 0.279, "mean_on_site_force_constant_N_per_m": {"Gd": 150, "Hf": 434, "O": 210, "S": 113}, "rms_displacement_along_one_axis_at_298_K_Å": null, "rms_displacement_along_one_axis_at_0_K_Å": null, "rms_displacement_by_axis_at_298_K_Å": null}, "structure": {"cell": {"a": 3.935, "c": 23.741}, "sites": [["Gd", "4e", 0, 0, 0.3282], ["Hf", "4e", 0, 0, 0.0817], ["O", "2a", 0, 0, 0], ["O", "8g", 0, 0.5, 0.106], ["S", "4e", 0, 0, 0.2066]], "relaxed_in": "r²SCAN", "starting_structure": "a calculated one, made by putting other elements into a structure from the Materials Project or the Crystallography Open Database and relaxing it with the learned potential PET-OMat"}, "ground_state": {"method": "r²SCAN", "program": "dft", "energy_above_hull_meV_per_atom": 8, "magnetic_order": "antiferromagnetic"}, "notes_on_the_results": {"notes": ["No mode is imaginary at the wavevectors that were calculated. Between them the interpolation dips to 10i cm⁻¹ in a few modes, which is probably its own error.", "The zone's boundary is listed only where a wave doubles the cell. The softest mode there has 45% of its kinetic energy on Gd and 39% on Hf, and moves the atoms mostly perpendicular to c.", "The displacements are unsettled and may be far off, and the sums at 50 to 200 K are less sure than the rest, since they rest on the longest waves, which the interpolation makes too soft.", "The forces are those of its calculated antiferromagnetic order at 0 K.", "The dispersion's lines are in the reciprocal axes of the conventional cell, and run from Γ up to the wave that doubles the primitive cell. A point with * is interpolated, which is least sure for the lowest branches, and can make a real mode imaginary. At ζ = 0 the longitudinal modes have their shift for that direction. On a superlattice under 10 Å across, a low mode with * can be off by half or more, as one was in our test of HfVGe. The moments make some equivalent directions unlike. Each line is only one of those, and its indices don't say which. Here the interpolation may well make the lowest modes too soft."]}, "run_times": {"this_property": ["r²SCAN single point, 97 runs (spin-polarised): from 23 s (22 atoms, 80 k-points) to 5.2 min (44 atoms, 40 k-points) on 16 vCPUs, summing to 2.4 h.", "PBEsol single point (22 atoms, 36 k-points, spin-polarised): 56 s on 4 vCPUs (Intel Xeon).", "PBEsol single point (22 atoms, 120 k-points, spin-polarised): 13 s on 16 vCPUs (AMD EPYC).", "PBEsol relaxation (22 atoms, 36 k-points, spin-polarised, 6 steps): 10 s on 16 vCPUs (AMD EPYC).", "PBEsol single point with band energies, 2 runs (22 atoms, 120 k-points, spin-polarised): 19 s (bands at 10 k-points) and 33 s (bands at 75 k-points) on 16 vCPUs (AMD EPYC).", "PBEsol DFPT permittivity and Born charges with their ground state (22 atoms, 48 k-points, further k-points of its own for the field's response, spin-polarised): 1.7 min on 16 vCPUs (AMD EPYC).", "phonopy, phonon spectrum and thermal properties from given force constants (11 atoms): 4 s on 4 vCPUs (AMD EPYC).", "phonopy, phonon density of states from given force constants (11 atoms): 2 s on 4 vCPUs (AMD EPYC).", "phonopy, phonon dispersion from given force constants (11 atoms): 1 s on 4 vCPUs (AMD EPYC).", "Together these used 39 vCPU-hours."]}}